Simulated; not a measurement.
{"formula": "(I2)(AsF6)", "space_group": "C2/m", "property": "spin–orbit splittings at the band edges", "method": {"name": "r²SCAN with spin–orbit coupling", "program": "dft", "known_error": "In our tests on 11 semiconductors with no atom heavier than tellurium, r²SCAN's split-off energies were typically 5% under the measured ones (in Carrier and Wei, arXiv:cond-mat/0403409), while its gaps are usually too narrow, and its spin splittings have had only one test against measurement (Sakano et al., arXiv:1205.3005)."}, "notes": ["The bands, and so the gap, were made self-consistent with spin–orbit coupling, with no atom moved.", "The crystal has an inversion, which with time reversal keeps every level twofold, so no band's spins are split.", "Coordinates of k are in the reciprocal axes of the conventional cell."], "caution": "The crystal's structure or ground state is in some doubt; see the notes after the results.", "structure": {"cell": {"a": 11.913, "b": 10.005, "c": 5.933, "beta": 105.22}, "sites": [["As", "4i", 0.1902, 0, 0.44], ["I", "8j", 0.0794, 0.3377, 0.8861], ["F", "4i", 0.0463, 0, 0.2855], ["F", "4i", 0.3389, 0, 0.5806], ["F", "8j", 0.1671, 0.1237, 0.6261], ["F", "8j", 0.2191, 0.1227, 0.2502]], "relaxed_in": "r²SCAN+rVV10", "starting_structure": "a calculated one from the Materials Project"}, "values": {"r²SCAN_gap_without_the_coupling_eV": 0.59, "r²SCAN_gap_with_the_coupling_eV": 0.64, "valence_top_at": "zone-boundary point k = (0, 0, 0.5)", "conduction_bottom_at": "near k = (0, 0.5, 0)", "valence_spin_splitting_meV": 0, "valence_spin_splitting_coefficient_α_eV_Å": 0, "conduction_spin_splitting_meV": 0, "conduction_spin_splitting_coefficient_α_eV_Å": 0}, "ground_state": {"method": "r²SCAN+rVV10", "program": "dft", "energy_above_hull_meV_per_atom": 6, "magnetic_order": "none"}, "notes_on_the_results": {"notes": ["Without the coupling, neither edge is a threefold level that lies clear of the other bands, so no split-off energy is given.", "The remaining notes are on the crystal's structure and ground state.", "The crystal lies 6 meV per atom above another structure of this formula, one built by analogy with a form of SbI₂F₆, in space group P-1.", "In our tests on crystals of molecules, so narrow a gap in r²SCAN+rVV10 was typically 25 to 40% narrower than HSE06's, which may itself be too narrow."]}, "run_times": {"this_property": ["r²SCAN single point (18 atoms, 30 k-points): 12 s on 4 vCPUs (AMD EPYC).", "r²SCAN single point (18 atoms, 147 k-points): 11 s on 16 vCPUs (Intel Xeon).", "r²SCAN single point with band energies, 3 runs (18 atoms, 75 k-points): from 10 s (bands at 30 k-points) to 16 s (bands at 47 k-points) on 16 vCPUs (AMD EPYC), summing to 42 s.", "r²SCAN+SOC single point with band energies (18 atoms, 45 k-points, with a search for the band edges over many further k-points): 26 s on 16 vCPUs (AMD EPYC).", "Together these used 22 vCPU-minutes."]}}